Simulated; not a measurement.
{"formula": "TiV5C3", "space_group": "C2/m", "property": "optical response and colour of a metal", "method": {"name": "r²SCAN", "program": "dft", "known_error": "In our tests on 21 metals, its reflectance near 633 nm missed the measured one by 4 percentage points in the median, but by 19 to 28 in copper, TiN and AuAl₂, and in an earlier test by 38 in VN."}, "notes": ["The spectrum is that of independent particles, without local fields or spin–orbit coupling. The free electrons' damping isn't calculated, but taken as 0.1 eV. The transitions between bands are smeared by 0.1 eV, and their lifetimes, which would smooth peaks and dips, are left out.", "A reflectance is a flat surface's at normal incidence, and the colour is that of its mirror reflection in daylight. They and ε are means over polarisations. The film is free-standing and has that mean ε, and the sunlight is AM1.5G. The sphere is far smaller than the wavelength, and a value for a range is a mean over photon energy.", "The lowest plasmon is taken as the first energy at which ε₁ rises through zero with an ε₂ under 2, or under 5 if that zero is sharp. The strongest peak of energy loss can lie far higher. Over 8 eV ε₁ often grazes zero, so the plasmon can be many eV wide, and another zero could have counted. Its energy hasn't been tested against measurement."], "values": {"unscreened_plasma_energy_of_free_electrons_eV": 3.28, "least_unscreened_plasma_energy_over_polarisations_eV": 2.85, "polarisation_of_plasmon_and_onset": "in the direction in which the crystal conducts best", "lowest_plasmon_eV": 16.52, "interband_onset_eV": null, "reflectance_percent": {"450 nm": 52, "550 nm": 54, "633 nm": 54, "650 nm": 53}, "permittivity_at_633_nm": {"ε1": 3.9, "ε2": 24}, "interband_ε2": {"0.5 eV": 59, "0.75 eV": 39, "1 eV": 31, "1.25 eV": 29, "1.5 eV": 25, "2 eV": 24, "3 eV": 14, "5 eV": 8.9}, "colour_CIELAB": {"L*": 79, "a*": -1, "b*": 2, "C*": 2}, "sunlight_absorbed_by_an_opaque_piece_percent": 43, "daylight_through_a_10_nm_film_percent": 20, "width_of_hyperbolic_range_eV": 0.0, "absorption_of_a_small_sphere_in_water_um2_per_um3": {"400 to 700 nm": 13, "700 to 1350 nm": 5.2}, "mean_interband_ε2_from_800_to_2500_nm": 35}, "structure": {"cell": {"a": 9.088, "b": 6.664, "c": 7.435, "beta": 115.01}, "sites": [["Ti", "4i", 0.1032, 0, 0.3051], ["V", "4g", 0, 0.2979, 0], ["V", "4i", 0.2347, 0, 0.0299], ["V", "4i", 0.4305, 0, 0.6346], ["V", "8j", 0.1633, 0.2024, 0.6719], ["C", "2a", 0, 0, 0], ["C", "2c", 0, 0, 0.5], ["C", "4i", 0.333, 0, 0.8337], ["C", "4i", 0.3403, 0, 0.3336]], "relaxed_in": "r²SCAN", "starting_structure": "a calculated one from the Alexandria database"}, "ground_state": {"method": "r²SCAN", "program": "dft", "energy_above_hull_meV_per_atom": 66, "magnetic_order": "none"}, "notes_on_the_results": {"notes": ["The free electrons' plasma energy is 3.28 eV (3.6 at 46° from a, 3.3 along b and 2.8 at 21° from c). The plasmon is given for light polarised in the direction in which the crystal conducts best. That polarisation's ε₁ first rises through zero at 1.50 eV, but with an ε₂ of 20 that is too damped to count as a plasmon. The lowest zero that is sharp, or has little loss, is the plasmon at 16.52 eV.", "Up to 8 eV, the mean ε₂ of the transitions between bands has a local peak of 12 at 6.1 eV. For light polarised in the direction in which the crystal conducts best, the ε₂ of the transitions between bands is already over 1 at 0.3 eV, the lowest energy that is looked at, so no onset is given. A clear window, in which it stays under 1 just above the plasmon, is looked for only where the plasmon lies under 5 eV.", "At 633 nm, depending on the polarisation, the reflectance runs from 48 to 57%, a contrast of 10 points by the unrounded values.", "Between 0.5 and 5 eV, a small sphere of it in water absorbs with its most prominent peak at 4.60 eV, where its cross-section for each volume is 52 μm² per μm³ and ε is −0.96 + 7.7i for the polarisation that absorbs most. The sphere's plasmon needs ε₁ near −3.5 and a small ε₂.", "From 2.13 eV to 4.14 eV, ε₁ is negative for one polarisation and positive for another, and that is the widest of several such stretches. But to count as hyperbolic it has to be larger in size than ε₂ in both, and no such range is 0.05 eV wide. Within that stretch it comes nearest at 3.13 eV, where ε is −2.9 + 14i at 22° from c and 2.8 + 13i at 47° from a."]}, "run_times": {"this_property": ["r²SCAN single point with independent-particle optics (18 atoms, 320 k-points, 127 empty bands): 25 min on 16 vCPUs (AMD EPYC)."]}}